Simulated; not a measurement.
{"formula": "SrPd5Sb3", "space_group": "Cmcm", "property": "relaxed structure and formation energy", "method": {"name": "r²SCAN", "program": "dft", "known_error": "On compounds other than oxides and halides in our tests, it missed measured formation enthalpies by 0.06 eV per atom and volumes by 1.6% on average. Its competing phases and elements may have used any of our builds. Put on one zero, their energies agreed within 0.13 meV per atom in nine of ten, but about one magnetic run in fifty ended in another state."}, "notes": ["The values with spin–orbit coupling rest on a further run, with no atom moved. All the others leave it out.", "The hull is built from a list of measured and predicted phases of these elements, in the same method. Most of those were relaxed by a learned potential and then loosely by DFT, which in a few left the potential's cell as it was.", "In our tests the cohesive energies of 22 transition metals missed by 0.4 eV per atom on average, and a compound carries its elements' errors in proportion.", "The states at the Fermi level are averaged over about 0.1 eV.", "A label such as Pd1 counts that element's sites, in the structure's order.", "The formation energy is relative to fcc Sr (ferromagnetic in r²SCAN, unlike the real metal; the moments lower that metal by about 8 meV per Sr atom), fcc Pd (ferromagnetic in r²SCAN, unlike the real metal; the moments lower that metal by about 10 meV per Pd atom) and rhombohedral Sb.", "Our list of phases has no other structure of this formula, so none was compared."], "structure": {"cell": {"a": 4.172, "b": 13.823, "c": 13.268}, "sites": [["Sr", "4c", 0, 0.1635, 0.25], ["Pd", "4a", 0, 0, 0], ["Pd", "8f", 0, 0.1937, 0.5695], ["Pd", "8f", 0, 0.4559, 0.1451], ["Sb", "4c", 0, 0.888, 0.25], ["Sb", "8f", 0, 0.378, 0.542]], "relaxed_in": "r²SCAN", "before_relaxation": {"source": "a calculated one from the Alexandria database", "space_group": "Cmcm", "cell": {"a": 4.211, "b": 13.937, "c": 13.339}, "sites": [["Sr", "4c", 0, 0.1637, 0.25], ["Pd", "4a", 0, 0, 0], ["Pd", "8f", 0, 0.1942, 0.5701], ["Pd", "8f", 0, 0.4568, 0.1452], ["Sb", "4c", 0, 0.8897, 0.25], ["Sb", "8f", 0, 0.378, 0.5412]]}}, "values": {"formation_energy_eV_per_atom": -0.645, "energy_above_hull_meV_per_atom": 17, "cohesive_energy_eV_per_atom": 3.97, "band_gap_eV": 0.0, "states_at_fermi_level_per_eV_per_atom": 0.4, "unenhanced_sommerfeld_coefficient_mJ_per_K2_per_mol_of_atoms": 0.94, "density_g_per_cm3": 8.55, "volume_Å3_per_atom": 21.26, "magnetic_order": "none", "formation_energy_with_spin_orbit_eV_per_atom": -0.638, "band_gap_with_spin_orbit_eV": 0.0, "states_at_fermi_level_with_spin_orbit_per_eV_per_atom": 0.4, "dimensions_of_bonding": 3, "is_polar": false, "nearest_neighbours_Å": {"Pd–Sb": 2.57, "Sr–Sb": 3.51}, "neighbours": {"Sr": "7 Sb (4 at 3.51, 2 at 3.74 and 1 at 3.81 Å), 10 Pd (4 at 3.74, 4 at 3.81 and 2 at 4.01 Å) and 2 Sr at 4.17 Å", "Pd1": "4 Sb at 2.74 Å and 6 Pd (2 at 2.83 and 4 at 2.90 Å)", "Pd2": "4 Sb (1 at 2.57, 1 at 2.65 and 2 at 2.74 Å), 5 Pd (1 at 2.83, 2 at 3.10 and 2 at 3.19 Å) and 2 Sr at 3.74 Å", "Pd3": "4 Sb (1 at 2.67, 2 at 2.68 and 1 at 2.71 Å), 5 Pd (1 at 2.78, 2 at 2.90 and 2 at 3.10 Å) and 2 Sr at 3.81 Å", "Sb1": "6 Pd (2 at 2.65 and 4 at 2.68 Å) and 3 Sr (2 at 3.74 and 1 at 3.81 Å) [2 more Pd at 3.66 Å]", "Sb2": "7 Pd at 2.57 to 2.74 Å and 2 Sr at 3.51 Å"}, "shortest_distances_of_other_pairs_Å": {"Sb–Sb": 3.55}, "lowest_mixture_of_other_formulas": [{"formula": "Sr2Pd12Sb7", "space_group": "P-6", "share_of_atoms": 0.778, "formation_energy_eV_per_atom": -0.632, "structure_is_by_analogy": true}, {"formula": "SrPd3Sb2", "space_group": "C2/m", "share_of_atoms": 0.222, "formation_energy_eV_per_atom": -0.769, "structure_is_from": "Alexandria"}], "energy_above_that_mixture_meV_per_atom": 17}, "notes_on_the_results": {"notes": ["DFT reaches this structure both by itself and after a learned potential has taken the relaxation's first steps. No distortion of lower symmetry was looked for, except any that an order of spins or orbitals brings, so the crystal may be unstable against one.", "No lower state came from starting with parallel spins."]}, "run_times": {"relaxation_and_ground_state": ["The learned potential PET-MAD, first guess at the structure, which DFT may not use (18 atoms): 11 s on 4 vCPUs (AMD EPYC).", "r²SCAN single point, 3 runs (18 atoms): from 16 s (96 k-points, light settings) to 19 s (24 k-points, spin-polarised) on 4 vCPUs (AMD EPYC), summing to 54 s.", "r²SCAN single point, 3 runs (18 atoms): from 17 s (96 k-points, spin-polarised, light settings) to 32 s (240 k-points) on 16 vCPUs (Intel Xeon), summing to 69 s.", "r²SCAN relaxation, 2 runs (18 atoms): 11 s (48 k-points, 3 steps) and 14 s (96 k-points, 6 steps) on 16 vCPUs.", "r²SCAN single point with band energies (18 atoms, 180 k-points, bands at 124 k-points): 44 s on 16 vCPUs (Intel Xeon).", "r²SCAN single point with density of states (18 atoms, 96 k-points, 768-point k-mesh for the density of states): 22 s on 16 vCPUs (AMD EPYC).", "r²SCAN+SOC single point with density of states (18 atoms, 96 k-points, 768-point k-mesh for the density of states): 2.1 min on 16 vCPUs (AMD EPYC).", "Together these used 80 vCPU-minutes."]}}